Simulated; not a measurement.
{"subject": "Diffusion of one Pt adatom on Pt(111) with a quarter monolayer of Cl", "series": ["Adatoms on Pt(111) with a quarter monolayer of Cl, in which the adatom changes", "Pt adatoms on Pt(111), with a quarter monolayer of an adsorbate, in which the adsorbate changes"], "substrate": "The cell has Pt₆₄Cl₄ and one adatom, in 11.08 × 11.08 Å at 60°, and is 23.9 Å high. It was cut from the fcc crystal (a = 3.918 Å in PBEsol), with close-packed rows along x, and its lowest 32 atoms are held. The added element's arrangement is a chosen model, p(2×2) and begun in the fcc hollows, and wasn't compared with others, such as mixed, clustered or misfitted ones. The clean slab was relaxed in each semilocal method, also from one random shake, after which it distorted by up to 0.65 Å in RPBE (which lowers the cell by 0.15 eV). Each method keeps its own lowest structure, and the others' began from r²SCAN+rVV10's. The lowest site's slab was also relaxed without its adatom. That found nothing lower in PBEsol and r²SCAN+rVV10. It ended under that clean slab, by 0.05 eV in RPBE (with atoms moved by up to 1.4 Å). So there adsorption energies count from that reconstructed layer, which this cell's size may select, and whose arrangement the site may or may not share. The clean surface's other values, the changes from it and the names of places are of the first structure. No other reconstruction was tried, whatever the real face does.", "method": {"PBEsol": "Plane-wave PAW in the DFT code, with a cutoff of 420 eV (the middle of a smooth one), 3 × 3 k-points centred on Γ, Gaussian smearing of 0.15 eV extrapolated to zero, and a dipole correction. Spin is collinear, with a free moment. Each site and saddle is converged to 0.03 eV/Å on DFT's own forces, and each saddle's DFT curvature along its path is negative or nearly zero, unless a doubt says otherwise. Forces had an SCF tolerance of 1e-6 eV an atom, which is looser than the default. Each energy had the default, and the program's search for lower electronic states. In a magnetic slab that search keeps the order of the slab's moments.", "r²SCAN+rVV10": "Converged in the same way at its own lattice constant (+0.2%), with a cutoff of 570 eV. PBEsol's points didn't give its barriers, so it had a search of its own, from those paths.", "RPBE": "Converged in the same way at its own lattice constant (+1.9%), with a cutoff of 420 eV. PBEsol's points didn't give its barriers, so it had a search of its own, from those paths.", "search": "The learned potential PET-MAD-S v1.6.0 and then PET-OMAD-S v1.0.0, corrected to this case's 62 PBEsol points, proposed the structures. From 10 unlike places it found 8 sites and traced 38 paths between sites. Exchange with the surface's atoms isn't covered. Every energy here is DFT's, but which sites a saddle joins, and the stability of each point in other directions, rest on that corrected potential.", "left_out": "The energies have no zero-point or thermal part, and no spin–orbit coupling. The cell is neutral, and the surface has no defects but those named."}, "known_errors": ["No measurement on a strained, capped, alloyed or partly covered metal was compared. Against 87 measured barriers on flat faces, mostly of metals, r²SCAN+rVV10's median error is 26% (0.08 eV), more often too high than too low, which misses our mark of 20%. Between cases that share an adatom or a substrate and differ by over 0.1 eV, it has the right order in 169 of 186 pairs, with a mean error of 47% of the mean difference. The measurements have errors too, and those of different laboratories sometimes differ severalfold. On the 67 that all three have, the median errors are 25% in r²SCAN+rVV10, 26% in PBEsol and 19% in RPBE.", "Against 26 measured adsorption energies of metal atoms, nearly all on metals, r²SCAN+rVV10's median error is 26% (0.53 eV; always guessing the measured median gives 15%), and it binds too strongly in 21. That misses our mark of 10%.", "A harder search from other starts, begun on another potential, was made for 24 random cases of this sort. It changed none of 31 barriers by over 0.03 eV, and 2 more had a value in only one of the searches. Rearranged structures are only met by chance, and it met one over 0.1 eV below the usual search's lowest in 1 of those cases. In one its lowest site was 1.6 eV (20%) higher.", "In 15 random cases on flat metals, two more layers with a finer k-mesh and more vacuum changed barriers by a mean of 0.01 eV (2% of their mean size) and at most 0.03 eV, and adsorption energies by a mean of 0.04 eV (1% or less of their mean size) and at most 0.14 eV. In 1 case the larger cell gave no barrier. In one more the two cells' lowest sites were unlike structures, 2.8 eV apart.", "In 11 random cases on flat metals, a wider cell changed barriers by a mean of 0.01 eV (3% of their mean size) and at most 0.07 eV, and adsorption energies by a mean of 0.04 eV (1% of their mean size) and at most 0.11 eV. In one more the two cells' lowest sites were unlike structures, 1.1 eV apart."], "meanings": "An adsorption energy is from the clean slab and the free atom, and is negative where the atom binds. A barrier for hopping is the highest saddle on the lowest route that was found from the adatom's lowest site to a copy of it, less that site's energy. A structure counts as rearranged, and not as a site, if an atom of the slab has left its place, or if the adatom lies over 2 Å below where it would touch the slab from above (by covalent radii). The capping Cl isn't counted in that height, so a site may lie between the caps or under them. At a site the Cl may have moved to the next hollow, but not off the slab.", "doubts": ["Some of these results are doubtful; see the notes after them."], "energies_eV": {"barrier for hopping, in the easiest direction": {"PBEsol": 0.724, "r²SCAN+rVV10": 0.849, "RPBE": 0.674}, "adsorption energy": {"PBEsol": -6.146, "r²SCAN+rVV10": -5.9, "RPBE": -4.819}, "adsorption energy in the rearranged structure": {"PBEsol": -6.265}}, "agreement_between_methods": ["The barrier for hopping spans 0.175 eV among these 3 methods, or 23% of their mean size.", "The adsorption energy spans 1.327 eV among these 3 methods, or 24% of their mean size.", "They agree on the sign of each energy that more than one of them gives."], "routes_in_PBEsol": {"barrier for hopping, in the easiest direction": "Routes of this height span the whole plane. On the corrected potential one of them has 12 moves, of 2.8, 0.1, 0.7, 0.0, 0.7, 0.1, 1.4, 0.1, 0.7, 0.0, 0.7 and 0.0 Å, and advances by (2.8, 4.8) Å. A move of under 0.3 Å is the surface's own rearrangement, such as a dimer's flip."}, "sites_and_saddles_in_PBEsol": {"lowest site": {"nearest_neighbours_A": "2 Cl at 2.24, 2 Pt at 2.66", "height_over_the_clean_slab's_outermost_atom_A": 0.41, "most_displaced_atom_of_the_slab": "Cl, by 1.75 Å, with its neighbours 1 Pt at 2.24, 1 Pt at 2.38 Å", "adatom's_Bader_charge_e": 0.25, "adatom's_Hirshfeld_moment_muB": 0.0, "change_in_the_work_function_eV": 0.11, "atoms_around_the_adatom_A": "Pt 0.00 0.00 0.00; Cl 0.02 2.23 0.17; Cl -0.01 -2.24 0.18; Pt -1.44 -0.11 -2.23; Pt 1.38 -0.03 -2.27; Pt 0.03 2.43 -2.20; Pt -0.07 -2.49 -2.19"}, "saddle of the hop": {"energy_over_the_lowest_site_eV": 0.724, "nearest_neighbours_A": "1 Cl at 2.25, 1 Cl at 2.27, 1 Pt at 2.51", "height_over_the_clean_slab's_outermost_atom_A": 0.43, "most_displaced_atom_of_the_slab": "Cl, by 2.21 Å, with its neighbours 1 Pt at 2.27, 1 Pt at 2.44 Å", "adatom's_Bader_charge_e": 0.26, "adatom's_Hirshfeld_moment_muB": 0.0, "change_in_the_work_function_eV": 0.27, "adatom's_rough_share_of_the_motion_along_the_path": 0.21, "atoms_around_the_adatom_A": "Pt 0.00 0.00 0.00; Cl -2.23 -0.29 0.14; Cl 2.24 -0.28 0.15; Pt 0.10 -0.78 -2.39; Pt -1.24 1.70 -2.29; Pt 1.46 1.72 -2.28; Cl 1.05 3.27 -0.26; Pt -2.70 -0.73 -2.20; Pt 2.88 -0.74 -2.17; Pt -1.31 -3.09 -2.31; Pt 1.52 -3.10 -2.31"}, "rearranged structure": {"energy_over_the_lowest_site_eV": -0.119, "nearest_neighbours_A": "1 Cl at 2.26, 1 Cl at 2.27, 1 Cl at 2.28, 2 Pt at 2.66", "height_over_the_clean_slab's_outermost_atom_A": 0.48, "most_displaced_atom_of_the_slab": "Cl, by 4.25 Å, with its neighbours 1 Pt at 2.28, 1 Pt at 2.33 Å", "adatom's_Bader_charge_e": 0.48, "adatom's_Hirshfeld_moment_muB": 0.0, "change_in_the_work_function_eV": 0.85, "atoms_around_the_adatom_A": "Pt 0.00 0.00 0.00; Cl -0.02 -0.04 2.26; Cl 1.98 -1.12 0.04; Cl -1.98 1.13 0.05; Pt 0.66 1.23 -2.26; Pt -0.77 -1.17 -2.27; Pt 2.13 -1.19 -2.28; Pt -2.14 1.20 -2.28"}}, "in_the_other_searches": {"r²SCAN+rVV10": {"lowest site": {"nearest_neighbours_A": "1 Cl at 2.26, 1 Cl at 2.27, 2 Pt at 2.66", "size_of_the_adatom's_moment_muB": 0.09}, "saddle of the easiest hop": {"nearest_neighbours_A": "1 Cl at 2.31, 1 Cl at 2.37, 1 Cl at 2.46, 1 Pt at 2.53, 1 Pt at 2.97, 1 Pt at 3.03", "size_of_the_adatom's_moment_muB": 0.11}}, "RPBE": {"lowest site": {"nearest_neighbours_A": "1 Cl at 2.28, 1 Cl at 2.29, 1 Pt at 2.70, 1 Pt at 2.71", "size_of_the_adatom's_moment_muB": 0.0}, "saddle of the easiest hop": {"nearest_neighbours_A": "1 Cl at 2.29, 2 Pt at 2.57, 1 Pt at 2.71", "size_of_the_adatom's_moment_muB": 0.0}}}, "clean_surface": {"work_function_eV": {"PBEsol": 5.21, "r²SCAN+rVV10": 5.41, "RPBE": 5.47}, "largest_Hirshfeld_moment_of_an_atom_muB": {"PBEsol": 0.0, "r²SCAN+rVV10": 0.39, "RPBE": 0.0}}, "free_atom": {"moment_muB": {"PBEsol": 2.0, "r²SCAN+rVV10": 2.0, "RPBE": 2.0}, "has_fractional_occupations_in": ["PBEsol"]}, "notes_on_the_results": {"doubts": ["The search in r²SCAN+rVV10 and RPBE ended with a site or path that DFT hadn't converged and that might change a barrier.", "r²SCAN+rVV10 converged on a lower saddle than the one given, which the search's last paths don't include, so it may have missed a lower route.", "The search met a structure in which the atom has gone beneath the surface, or displaced or reacted with its atoms, and which is 0.12 eV lower in PBEsol. So any barriers are those of a metastable adatom, and the barrier to that structure, which wasn't calculated, may be lower.", "In RPBE a path between sites that is lower than the hop leads down into a rearranged structure, on the corrected potential. It wasn't counted as a hop, so the atom may well sink or react before it hops, and no rates are given.", "The clean slab is magnetic in r²SCAN+rVV10 (up to 0.39 μB on an atom), but not in PBEsol and RPBE. That magnetism may be an error of the functional, which its values then carry.", "The clean slab takes another structure in RPBE than in r²SCAN+rVV10, so their values are for unlike surfaces."]}, "run_times": ["r²SCAN+rVV10 relaxation of a bulk metal in the DFT code (1 atoms): 10 s on 8 vCPUs (AMD EPYC).", "r²SCAN+rVV10 relaxation of a clean slab (68 atoms): 1,627 s on 16 vCPUs (AMD EPYC).", "PBEsol relaxation of a bulk metal in the DFT code (1 atoms): 7 s on 8 vCPUs (AMD EPYC).", "PBEsol relaxation of a clean slab, 2 runs (68 atoms): 63 to 554 s each on 16 vCPUs (AMD EPYC, AMD EPYC 9755).", "search for sites and paths on the learned potential PET-MAD-S v1.6.0 (69 atoms): 6,169 s on 8 vCPUs (AMD EPYC).", "PBEsol single points that steer the search in the DFT code, 25 runs (69 atoms): 55 to 374 s each on 16 vCPUs (AMD EPYC, AMD EPYC 9755, Intel Xeon, Intel Xeon 6975P-C).", "search for sites and paths on the learned potential PET-OMAD-S v1.0.0, corrected to the DFT points so far, 58 runs (69 atoms): 515 to 4,992 s each on 16 vCPUs (AMD EPYC, Intel Xeon).", "PBEsol points that settle a minimum, and its search for lower states, in the DFT code, 3 runs (69 atoms): 309 to 1,669 s each on 16 vCPUs (AMD EPYC, Intel Xeon).", "PBEsol points that settle a saddle, and its search for lower states, in the DFT code, 2 runs (69 atoms): 324 to 629 s each on 16 vCPUs (AMD EPYC).", "PBEsol single point of a clean slab, with the search for lower states, in the DFT code (68 atoms): 425 s on 16 vCPUs (Intel Xeon).", "PBEsol states of a free atom in the DFT code (1 atoms): 16 s on 8 vCPUs (AMD EPYC).", "r²SCAN+rVV10 single point of a clean slab, with the search for lower states, in the DFT code (68 atoms): 1,506 s on 16 vCPUs (Intel Xeon Platinum 8488C).", "r²SCAN+rVV10 states of a free atom in the DFT code (1 atoms): 323 s on 8 vCPUs (AMD EPYC).", "r²SCAN+rVV10 points that settle a minimum, and its search for lower states, in the DFT code, 3 runs (69 atoms): 920 to 2,393 s each on 16 vCPUs (AMD EPYC).", "r²SCAN+rVV10 points that settle a saddle, and its search for lower states, in the DFT code, 6 runs (69 atoms): 1,457 to 4,472 s each on 16 vCPUs (AMD EPYC, Intel Xeon).", "r²SCAN+rVV10 single points that steer the search in the DFT code, 21 runs (69 atoms): 622 to 2,386 s each on 16 vCPUs (AMD EPYC, Intel Xeon, Intel Xeon 6975P-C).", "r²SCAN+rVV10 single points that steer the search in the DFT code, 84 runs (69 atoms): 20 to 88 s each on one H100.", "r²SCAN+rVV10 points that settle a minimum, and its search for lower states, in the DFT code, 27 runs (69 atoms): 48 to 199 s each on one H100.", "r²SCAN+rVV10 points that settle a saddle, and its search for lower states, in the DFT code, 33 runs (69 atoms): 53 to 197 s each on one H100.", "RPBE relaxation of a bulk metal in the DFT code (1 atoms): 8 s on 8 vCPUs (AMD EPYC).", "RPBE relaxation of a clean slab, 2 runs (68 atoms): 87 to 547 s each on 16 vCPUs (Intel Xeon 6975P-C).", "RPBE single point of a clean slab, with the search for lower states, in the DFT code (68 atoms): 494 s on 16 vCPUs (Intel Xeon 6975P-C).", "RPBE states of a free atom in the DFT code (1 atoms): 24 s on 8 vCPUs (AMD EPYC).", "RPBE points that settle a minimum, and its search for lower states, in the DFT code, 3 runs (69 atoms): 696 to 1,364 s each on 16 vCPUs (AMD EPYC, Intel Xeon).", "RPBE points that settle a saddle, and its search for lower states, in the DFT code, 2 runs (69 atoms): 624 to 972 s each on 16 vCPUs (AMD EPYC, Intel Xeon).", "RPBE single points that steer the search in the DFT code, 20 runs (69 atoms): 98 to 400 s each on 16 vCPUs (AMD EPYC, Intel Xeon).", "RPBE single points that steer the search in the DFT code, 72 runs (69 atoms): 10 to 22 s each on one H100.", "RPBE points that settle a saddle, and its search for lower states, in the DFT code, 24 runs (69 atoms): 29 to 134 s each on one H100.", "RPBE points that settle a minimum, and its search for lower states, in the DFT code, 25 runs (69 atoms): 35 to 91 s each on one H100.", "PBEsol single points that steer the search in the DFT code (69 atoms): 12 s on one H100.", "PBEsol points that settle a minimum, and its search for lower states, in the DFT code (69 atoms): 68 s on one H100.", "PBEsol relaxation of a clean slab (68 atoms): 12 s on one H100.", "PBEsol single point of a clean slab, with the search for lower states, in the DFT code (68 atoms): 19 s on one H100.", "r²SCAN+rVV10 relaxation of a clean slab (68 atoms): 28 s on one H100.", "r²SCAN+rVV10 single point of a clean slab, with the search for lower states, in the DFT code (68 atoms): 80 s on one H100.", "RPBE relaxation of a clean slab (68 atoms): 11 s on one H100.", "RPBE single point of a clean slab, with the search for lower states, in the DFT code (68 atoms): 24 s on one H100."]}